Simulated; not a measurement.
{"formula": "Ni2SnSb", "space_group": "P-6m2", "property": "Bader charges", "method": {"name": "r²SCAN, with Bader's analysis of the density", "program": "our DFT code", "known_error": "In our tests on over 100 crystals, our DFT code's and VASP's mean charges of an element differed by 0.01 e in the median, and by about 0.3 e at most, in perchlorates, where our DFT code's match a calculation with all the electrons."}, "notes": ["A Bader charge is not an oxidation state: in a salt it's usually smaller, and in an alloy it also counts how the atoms share the space.", "Our own script averages the atoms' charges, and gives any maximum of the density on a bond between two like atoms of a non-metal or metalloid to those atoms.", "Electrons between the atoms, as in an electride, count as an atom's unless the density has a maximum there.", "The values leave out spin–orbit coupling."], "values": {"mean_charges_e": {"Ni": -0.32, "Sn": 0.49, "Sb": 0.15}, "mean_basin_volumes_Å3": {"Ni": 13.4, "Sn": 19.5, "Sb": 21.7}}, "structure": {"cell": {"a": 3.939, "c": 5.057}, "sites": [["Ni", "2g", 0, 0, 0.2528], ["Sn", "1c", "1/3", "2/3", 0], ["Sb", "1f", "2/3", "1/3", 0.5]], "relaxed_in": "r²SCAN", "starting_structure": "a calculated one, made by putting other elements into a structure from the Materials Project or the Crystallography Open Database and relaxing it with the learned potential PET-OMat"}, "ground_state": {"method": "r²SCAN", "program": "our DFT code", "energy_above_hull_meV_per_atom": 0, "magnetic_order": "none"}, "run_times": {"this_property": ["Our DFT code, r²SCAN single point with Bader charges (4 atoms, 3,757 k-points): 27 s on 4 vCPUs (AMD EPYC)."]}}